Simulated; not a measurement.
{"formula": "Zr3TaN4", "space_group": "R-3m", "property": "Raman spectrum", "method": {"name": "harmonic modes at Γ, from force constants by perturbation theory in r²SCAN", "program": "The DFT code, with our own scripts for the modes and their symmetries", "known_error": "In our tests on 8 metals, half of 23 measured Raman lines were met within 2.1%, but three were 13 to 15% off."}, "notes": ["Only a few kinds of bond are examined in naming a mode's motion, so it may also stretch others.", "The lines' areas aren't calculated.", "The k-points can move a metal's low modes far: in our tests a denser mesh raised one by half in one metal, and made a large imaginary one real in another.", "Wavevectors q are in the reciprocal axes of the conventional cell.", "The values leave out spin–orbit coupling."], "caution": "Some of these results are doubtful; see the notes after them.", "structure": {"cell": {"a": 3.21, "c": 31.351}, "sites": [["Zr", "3a", 0, 0, 0], ["Zr", "6c", 0, 0, 0.2483], ["Ta", "3b", 0, 0, 0.5], ["N", "6c", 0, 0, 0.1284], ["N", "6c", 0, 0, 0.3761]], "relaxed_in": "r²SCAN", "starting_structure": "a calculated one from the Alexandria database"}, "values": {"lines_allowed_by_symmetry": 6, "strongest_line_cm-1": null, "strongest_line_percent_of_area": null, "strongest_line_efficiency_1e-9_per_cm_per_sr": null, "total_efficiency_1e-9_per_cm_per_sr": null, "lines": [{"frequency_cm-1": 133, "symmetry": "Eg", "kinetic_energy_and_motion": "Zr 95%"}, {"frequency_cm-1": 209, "symmetry": "A1g", "kinetic_energy_and_motion": "Zr 96%"}, {"frequency_cm-1": 467, "symmetry": "A1g", "kinetic_energy_and_motion": "N 99%; stretches Zr–N"}, {"frequency_cm-1": 509, "symmetry": "Eg", "kinetic_energy_and_motion": "N 98%; stretches Zr–N"}, {"frequency_cm-1": 510, "symmetry": "A1g", "kinetic_energy_and_motion": "N 97%; stretches Zr–N"}, {"frequency_cm-1": 525, "symmetry": "Eg", "kinetic_energy_and_motion": "N 97%; stretches Ta–N and Zr–N"}], "optical_modes_by_where_symmetry_allows_them": {"Raman": "3A1g + 3Eg", "infrared": "4A2u + 4Eu"}}, "ground_state": {"method": "r²SCAN", "program": "dft", "energy_above_hull_meV_per_atom": 98, "magnetic_order": "none"}, "notes_on_the_results": {"notes": ["In r²SCAN the crystal has no gap, so any laser would be in resonance.", "Its harmonic spectrum, by frozen waves, has a mode of 101i cm⁻¹ at q = (0, 1/2, 1), so the crystal may distort at 0 K, and all of this is for the undistorted structure."]}, "run_times": {"this_property": ["r²SCAN DFPT Γ-point phonons with their ground state (8 atoms, 1,024 k-points): 12 min on 16 vCPUs (Intel Xeon)."]}}